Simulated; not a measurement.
{"formula": "Sb(HF2)F4", "space_group": "C2/m", "property": "effective masses", "method": {"name": "r²SCAN+rVV10 without spin–orbit coupling or phonons, as the bare bands' conductivity masses, averaged over each edge's carriers at 300 K", "program": "The DFT code and BoltzTraP2 26.3.1", "known_error": "We have no test on bands as narrow as its holes', whose masses depend strongly on the functional, and whose real carriers often hop as small polarons, while in our tests the electrons' masses of 12 semiconductors were 8% off HSE06's."}, "notes": ["A carrier's mass is the harmonic mean over directions.", "The distance to the next band is the least at one k-point, among the states within 0.1 eV of the edge.", "Coordinates of k are in the reciprocal axes of the conventional cell.", "The remaining notes are on the crystal's structure and ground state.", "The gap of a halide in r²SCAN+rVV10 is typically 25 to 35% too narrow, by our tests."], "structure": {"cell": {"a": 5.09, "b": 8.345, "c": 5.275, "beta": 114.62}, "sites": [["Sb", "2a", 0, 0, 0], ["H", "2d", 0, 0.5, 0.5], ["F", "4i", 0.4188, 0, 0.2628], ["F", "8j", 0.0671, 0.156, 0.7818]], "relaxed_in": "r²SCAN+rVV10", "starting_structure": "a calculated one from the Alexandria database"}, "values": {"electron_mass_mₑ": 0.89, "electron_masses_by_direction_mₑ": {"normal to the ab plane": 0.77, "along b": 0.95, "along a": 0.96}, "electron_density_of_states_mass_mₑ": 0.87, "effective_density_of_conduction_states_at_300_K_per_cm3": 2e+19, "conduction_bottom_at": "Γ", "distance_to_the_next_conduction_band_eV": "over 5", "hole_mass_mₑ": 4.1, "hole_masses_by_direction_mₑ": {"at 5° from c": 2.2, "along b": 4.6, "at 5° from the normal to the bc plane": 16}, "hole_density_of_states_mass_mₑ": 5.0, "effective_density_of_valence_states_at_300_K_per_cm3": 2.8e+20, "valence_top_at": "zone-boundary point k = (0, 1, 0)", "distance_to_the_next_valence_band_eV": 0.46}, "ground_state": {"method": "r²SCAN+rVV10", "program": "dft", "energy_above_hull_meV_per_atom": 9, "magnetic_order": "none"}, "notes_on_the_results": {"notes": ["Electrons, whose edge lies at Γ: 0.77 mₑ normal to the ab plane, 0.95 along b and 0.96 along a, with a harmonic mean of 0.89. Their density-of-states mass, with all bands and valleys, is 0.87 mₑ. At the edge's own wavevector, the next band lies 5.65 eV higher. Among the states within 0.1 eV of the edge, that vertical distance falls to about 5.37 eV."]}, "run_times": {"this_property": ["r²SCAN+rVV10 single point with band energies, 2 runs (8 atoms, 100 k-points): 8 s (bands at 137 k-points) and 10 s (bands at 150 k-points) on 4 vCPUs (Intel Xeon).", "r²SCAN+rVV10 single point with band energies, 3 runs (8 atoms, 100 k-points): from 5 s (bands at 297 k-points) to 6 s (bands at 320 k-points) on 16 vCPUs, summing to 16 s.", "BoltzTraP2, band interpolation and Boltzmann transport (8 atoms, 3 bands, 544 irreducible k-points): 13 s on 4 vCPUs (AMD EPYC).", "Together these used 6.3 vCPU-minutes."]}}